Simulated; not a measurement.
{"formula": "LaEuPd2As2", "space_group": "P-3m1", "property": "magnetic ground state among collinear orders", "method": {"name": "r²SCAN", "program": "dft", "known_error": "On compounds whose moments are Eu's in our tests, it told rightly whether a magnet has a net moment or is an antiferromagnet in 40 of 65, gave a net moment to 25 of the 51 antiferromagnets, and gave moments to all 6 that have no magnetic order. Its competing phases and elements may have used any of our builds. Put on one zero, their energies agreed within 0.13 meV per atom in nine of ten, but about one magnetic run in fifty ended in another state."}, "notes": ["The moments are spins alone, and a site's is that within a sphere whose radius is about 0.4 of its atom's shortest bond.", "r²SCAN puts Eu's filled 4f levels too high, which narrows the gap of a compound of divalent Eu or closes it, and its volume can be 5% too small. It also binds trivalent Eu too weakly, by about 0.6 eV for each Eu atom beyond its usual error, in our test against measurement.", "r²SCAN can choose the wrong magnetic order in a metal."], "caution": "Some of these results are doubtful; see the notes after them.", "structure": {"cell": {"a": 4.348, "c": 8.182}, "sites": [["La", "1a", 0, 0, 0], ["Eu", "1b", 0, 0, 0.5], ["Pd", "2d", "1/3", "2/3", 0.2533], ["As", "2d", "1/3", "2/3", 0.7533]], "relaxed_in": "r²SCAN", "starting_structure": "a calculated one from the Open Quantum Materials Database"}, "values": {"magnetic_order": "antiferromagnetic", "kind_of_order_is_decided_in_this_method": false, "net_moment_μB_per_formula_unit": 0.0, "site_moments_μB": {"Eu": [6.72, -6.72]}, "list_of_orders": [{"order": "the ground state's order (spins opposed in 2/3 of the Eu–Eu pairs at 4.35 Å and none at 8.18 Å)", "energy_meV_per_magnetic_atom": -2.5}, {"order": "spins opposed in 2/3 of the Eu–Eu pairs at 4.35 Å and all at 8.18 Å", "energy_meV_per_magnetic_atom": -2.1}, {"order": "spins opposed in none of the Eu–Eu pairs at 4.35 Å and all at 8.18 Å", "energy_meV_per_magnetic_atom": -0.5}, {"order": "parallel spins", "energy_meV_per_magnetic_atom": 0}]}, "ground_state": {"method": "r²SCAN", "program": "dft", "energy_above_hull_meV_per_atom": 0}, "notes_on_the_results": {"notes": ["By their coarse meshes of k-points, the list's energies can be several meV off.", "The magnetic order is undecided, since the lowest states are too close to rank with confidence. One of them has a net moment of 6.7 μB per formula unit, and the values are for another. Spins are opposed in 2/3 of the Eu–Eu pairs at 4.35 Å. The spins form alternating (100) layers, 3.8 Å apart.", "This is the lowest state found from four collinear starts. The list's distances and energies, per Eu, are from rougher runs with fewer k-points, on the structure relaxed from parallel spins. With the full k-points, and relaxed only where that promised a gain, this state lies 2.6 meV per Eu below parallel spins. Relaxing this order promised next to no gain, so its structure is the one to which the parallel start relaxed."]}}